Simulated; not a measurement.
{"formula": "TlAl3(BO3)4", "space_group": "R32", "property": "relaxed structure and formation energy", "method": {"name": "r²SCAN", "program": "dft", "known_error": "On oxides and halides in our tests, it missed measured formation enthalpies by 0.07 eV per atom and volumes by 1% on average. Its competing phases and elements may have used any of our builds. Put on one zero, their energies agreed within 0.13 meV per atom in nine of ten, but about one magnetic run in fifty ended in another state."}, "notes": ["A learned potential took the relaxation's first steps, and DFT finished it. No distortion of lower symmetry was looked for, except any that an order of spins or orbitals brings, so the crystal may be unstable against one.", "The values with spin–orbit coupling rest on a further run, with no atom moved. All the others leave it out.", "The hull is built from a list of measured and predicted phases of these elements, in the same method. Most of those were relaxed by a learned potential and then loosely by DFT, which in a few left the potential's cell as it was.", "Without spin–orbit coupling, which lowers free atoms of Tl, Pb, Bi and Po, the cohesive energy is too high.", "A label such as B1 counts that element's sites, in the structure's order.", "The gap in r²SCAN is typically 20 to 30% too narrow, by our tests."], "values": {"formation_energy_eV_per_atom": -2.661, "energy_above_hull_meV_per_atom": 0, "cohesive_energy_eV_per_atom": 6.25, "band_gap_eV": 2.07, "gap_is_direct": false, "least_direct_gap_eV": 2.23, "density_g_per_cm3": 4.83, "volume_Å3_per_atom": 8.96, "magnetic_order": "none", "formation_energy_with_spin_orbit_eV_per_atom": -2.655, "band_gap_with_spin_orbit_eV": 2.08, "least_direct_gap_with_spin_orbit_eV": 2.25, "dimensions_of_bonding": 3, "is_polar": false, "nearest_neighbours_Å": {"B–O": 1.37, "Al–O": 1.87, "Tl–O": 2.32}, "neighbours": {"Tl": "6 O at 2.32 Å [distorted TlO₆ trigonal prism]", "Al": "6 O (2 at 1.87, 2 at 1.91 and 2 at 1.92 Å) [AlO₆ octahedron, angles 78 to 97°]", "B1 and B2": "3 O at 1.37 to 1.38 Å", "O1 and O2": "1 B at 1.37 to 1.38 Å and 2 Al at 1.91 to 1.92 Å", "O3": "1 B at 1.37 Å, 1 Al at 1.87 Å (B–O–Al 135°) and 1 Tl at 2.32 Å"}, "shortest_distances_of_other_pairs_Å": {"Al–Al": 2.97, "Tl–Al": 3.63}, "lowest_mixture_of_other_formulas": [{"formula": "TlAl(BO3)2", "space_group": "R-3", "share_of_atoms": 0.5, "formation_energy_eV_per_atom": -2.347, "structure_is_from": "Alexandria"}, {"formula": "Al4B6O15", "space_group": "R3", "share_of_atoms": 0.312, "formation_energy_eV_per_atom": -2.88, "structure_is_from": "the Materials Project"}, {"formula": "Al8O5(BO4)(BO3)3", "space_group": "C2/m", "share_of_atoms": 0.188, "formation_energy_eV_per_atom": -3.087}], "energy_above_that_mixture_meV_per_atom": -8}, "structure": {"cell": {"a": 9.303, "c": 7.169}, "sites": [["Tl", "3a", 0, 0, 0], ["Al", "9d", 0.557, 0, 0], ["B", "3b", 0, 0, 0.5], ["B", "9e", 0.4454, 0, 0.5], ["O", "9e", 0.5923, 0, 0.5], ["O", "9e", 0.8516, 0, 0.5], ["O", "18f", 0.0332, 0.2184, 0.1862]], "relaxed_in": "r²SCAN", "before_relaxation": {"source": "a calculated one from the Alexandria database", "space_group": "R32", "cell": {"a": 9.39, "c": 7.262}, "sites": [["Tl", "3a", 0, 0, 0], ["Al", "9d", 0.5569, 0, 0], ["B", "3b", 0, 0, 0.5], ["B", "9e", 0.4458, 0, 0.5], ["O", "9e", 0.5926, 0, 0.5], ["O", "9e", 0.8518, 0, 0.5], ["O", "18f", 0.0328, 0.2186, 0.1869]]}}, "notes_on_the_results": {"notes": ["Through its 6 O, Tl shares corners with 6 Al and 6 B. Through its 6 O, Al shares edges with 2 Al, and corners with 2 Tl and 6 B. Through its 3 O, B1 shares corners with 6 Al. Through its 3 O, B2 shares corners with 2 Tl and 4 Al.", "The formation energy is relative to hcp Tl, fcc Al, α-rhombohedral B and O₂ molecules.", "Another structure of this formula, one built by analogy with a form of SmAl₃B₄O₁₂, in space group C2/c, lies 2 meV per atom below the crystal, which counts as a tie, and has nearly the same volume.", "No moments survive from a start with parallel spins.", "The band gap is indirect, from a point near k = (0.29, 0.38, 0.33) to Γ. The least direct gap lies at Γ. Here k is in the reciprocal axes of the conventional cell."]}, "run_times": {"relaxation_and_ground_state": ["The learned potential PET-MAD, first guess at the structure, which DFT may not use (20 atoms): 10 s on 4 vCPUs (AMD EPYC).", "r²SCAN single point, 3 runs (20 atoms): from 7 s (54 k-points) to 25 s (208 k-points) on 4 vCPUs (Intel Xeon), summing to 55 s.", "r²SCAN relaxation (20 atoms, 4×4×4 k-mesh, 5 steps): 24 s on 4 vCPUs (Intel Xeon).", "r²SCAN single point with band energies (20 atoms, 4×4×4 k-mesh, bands at 63 k-points): 7 s on 16 vCPUs (Intel Xeon).", "r²SCAN single point with band energies, 2 runs (20 atoms, 4×4×4 k-mesh): 23 s (bands at 33 k-points) and 24 s (bands at 19 k-points) on 4 vCPUs (Intel Xeon).", "r²SCAN+SOC single point with band energies (20 atoms, 54 k-points, bands at 10 k-points): 18 s on 16 vCPUs (Intel Xeon).", "Together these used 16 vCPU-minutes."]}}